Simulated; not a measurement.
{"formula": "NiAl2S4", "space_group": "R-3m", "property": "effective masses", "method": {"name": "r²SCAN+rVV10 without spin–orbit coupling or phonons, as the bare bands' conductivity masses, averaged over each edge's carriers at 300 K", "program": "The DFT code and BoltzTraP2 26.3.1", "known_error": "We have no test on magnets, whose masses depend strongly on the functional."}, "notes": ["A carrier's mass is the harmonic mean over directions.", "The distance to the next band is the least at one k-point, among the states within 0.1 eV of the edge.", "The masses are averaged over magnetic domains.", "The moments are held in their order, which a real crystal may have lost at 300 K. Another order, even of nearly the same energy, can halve or double a heavy mass.", "Values are capped at 50 mₑ. A heavier mass is only rough, and the interpolation's noise can make it far too light.", "The magnetic cell is 4 times as large as the crystal's primitive cell. That folds the bands, so the next band can be the same one, brought from another wavevector.", "The remaining notes are on the crystal's structure and ground state.", "Without a U, the gap in r²SCAN+rVV10 of a compound with moments on an open d shell can be several times too narrow.", "r²SCAN+rVV10 can choose the wrong magnetic order, or give one to a crystal that really has none."], "caution": "Some of these results are doubtful; see the notes after them.", "structure": {"cell": {"a": 3.598, "c": 36.116}, "sites": [["Ni", "3a", 0, 0, 0], ["Al", "6c", 0, 0, 0.2394], ["S", "6c", 0, 0, 0.1215], ["S", "6c", 0, 0, 0.2996]], "relaxed_in": "r²SCAN+rVV10", "starting_structure": "a calculated one from the Alexandria database"}, "values": {"electron_mass_mₑ": 2.4, "electron_masses_by_direction_mₑ": {"in the ab plane": 1.6, "along c": 23}, "electron_density_of_states_mass_mₑ": 4.5, "effective_density_of_conduction_states_at_300_K_per_cm3": 2.4e+20, "distance_to_the_next_conduction_band_of_its_spin_eV": 0.11, "hole_mass_mₑ": 1.0, "hole_masses_by_direction_mₑ": {"in the ab plane": 0.7, "along c": "over 50"}, "hole_density_of_states_mass_mₑ": 2.9, "effective_density_of_valence_states_at_300_K_per_cm3": 1.2e+20, "distance_to_the_next_valence_band_of_its_spin_eV": 0.09}, "ground_state": {"method": "r²SCAN+rVV10", "program": "dft", "energy_above_hull_meV_per_atom": 14, "magnetic_order": "antiferromagnetic"}, "notes_on_the_results": {"notes": ["Holes: 0.70 mₑ in the ab plane and 2100 along c, with a harmonic mean of 1.05. Their density-of-states mass, with all bands and valleys, is 2.90 mₑ. At the edge's own wavevector, the next band of its spin lies 0.13 eV lower. Among the states within 0.1 eV of the edge, that vertical distance falls to about 0.09 eV.", "HSE06 puts a band edge in another valley, so the masses may differ from these.", "The gap of these bands, 1.17 eV, is well under HSE06's, 2.17, but HSE06 can overstate the gaps of such compounds, so either may be the nearer.", "The remaining notes are on the crystal's structure and ground state.", "A non-collinear magnetic order, of which none was calculated, is likely to be lower.", "In its magnetic order, a distortion shifts atoms by up to 0.01 Å, which is averaged out in the structure that is given."]}, "run_times": {"this_property": ["r²SCAN+rVV10 single point with band energies, 6 runs (28 atoms, 80 k-points, spin-polarised): from 24 s (bands at 1 k-point) to 2.2 min (bands at 222 k-points) on 16 vCPUs, summing to 8.0 min.", "BoltzTraP2, band interpolation and Boltzmann transport (28 atoms, 14 bands, 477 irreducible k-points): 7 s on 4 vCPUs (AMD EPYC).", "Together these used 2.1 vCPU-hours."]}}